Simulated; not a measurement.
{"formula": "RbLi6(BO3)2F", "space_group": "Pnma", "property": "band gap under pressure", "method": {"name": "r²SCAN, from cells of slightly less and more volume with the shape and atoms relaxed, at 0 K", "program": "dft", "known_error": "In our tests of r²SCAN on nine mostly stiff crystals without moments, the gap's dE/d ln V was on average 1.0 eV from the measured one and its dE/dP 7 meV per GPa, though a soft crystal's error per GPa can be many times that."}, "notes": ["The remaining notes are on the crystal's structure and ground state.", "The gap in r²SCAN is typically 20 to 30% too narrow, by our tests."], "structure": {"cell": {"a": 8.427, "b": 15.972, "c": 5.08}, "sites": [["Rb", "4c", 0.1245, 0.25, 0.1127], ["Li", "8d", 0.0729, 0.0579, 0.8636], ["Li", "8d", 0.2001, 0.0372, 0.2981], ["Li", "8d", 0.2135, 0.6391, 0.1176], ["B", "8d", 0.0704, 0.587, 0.5946], ["O", "8d", 0.071, 0.1055, 0.5229], ["O", "8d", 0.0776, 0.5713, 0.8642], ["O", "8d", 0.2096, 0.5773, 0.4518], ["F", "4c", 0.3171, 0.25, 0.5907]], "relaxed_in": "r²SCAN", "starting_structure": "a measured one from the Crystallography Open Database"}, "values": {"gap_slope_with_pressure_meV_per_GPa": 114, "gap_slope_with_log_volume_eV": -6.1, "least_direct_gap_slope_with_log_volume_eV": -6.22, "hydrostatic_bulk_modulus_GPa": 53.5}, "ground_state": {"method": "r²SCAN", "program": "dft", "energy_above_hull_meV_per_atom": 5, "band_gap_eV": 5.12, "magnetic_order": "none"}, "notes_on_the_results": {"notes": ["With 2% less and more volume (steps of 0.02 in ln V), and the shape and atoms relaxed, the pressure changes by +1.11 and −1.02 GPa, which is a bulk modulus of 53.5 GPa. Each 1% of volume changes a by 0.26%, b by 0.52% and c by 0.22%.", "The r²SCAN gap changes by +123 meV when squeezed and by −121 meV when stretched, so dE/d ln V is −6.10 eV and dE/dP is 114.2 meV per GPa.", "The least direct gap changes by +125 meV when squeezed and by −124 meV when stretched, so its dE/d ln V is −6.22 eV and its dE/dP is 116.4 meV per GPa."]}, "run_times": {"this_property": ["r²SCAN relaxation in a fixed cell, 6 runs (64 atoms, 64 k-points): from 23 s (2 steps) to 96 s (5 steps) on 16 vCPUs, summing to 5.2 min.", "r²SCAN single point with band energies, 3 runs (64 atoms, bands at 42 k-points): from 14 s to 21 s (both of those: 12 k-points) on 16 vCPUs, summing to 52 s.", "Together these used 98 vCPU-minutes."]}}